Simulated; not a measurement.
{"material": "amorphous AlN", "defect": "C in place of N", "method": "These results are calculated by density functional theory, in the hybrid HSE06 unless a key names another functional. The film is modelled by 6 periodic cells, with no surface, which were chosen from 12 for a low energy and a wide gap. First the learned potential PET-MAD-S 1.6 quenched them from the melt at about 100 K/ps, with springs to keep hot anions from pairing. r²SCAN then aged each by keeping whichever of over 100 local disturbances lowered it, and r²SCAN+rVV10 relaxed it to zero stress. Plain r²SCAN then relaxed its atoms once more. Each site is a random N atom of a cell. The film only relaxes about the defect, and isn't melted or annealed with it, so an impurity that was there during growth may be bonded otherwise. Our plane-wave PAW DFT code relaxed each charge at fixed volume and spin, first in r²SCAN (500 eV) from distorted starts and from the neighbouring charges' structures, and then in HSE06 (450 eV) from the best of those, at the k-point (¼, ¼, ¼), with Γ too for the band edges. Spin–orbit coupling and zero-point motion are left out. Charged cells have Kumagai and Oba's correction, and vertical levels that of Gake et al., both in our own code, with the film's dielectric constants from perturbation theory in r²SCAN, at Γ in one to three of its cells.", "known_error": "In our tests, mostly on vacancies, H and main-group guests in oxides and nitrides, a site's thermodynamic level in HSE06 moved by 0.05 eV in VASP at the same structures (root mean square), by 0.2 in a cell four times as large, and by 0.2 with 60% more starts, which moved a mean of six sites by 0.1. Most hardly moved, and a few by 1 eV or more. Those starts moved HSE06's vertical levels by 0.4 eV, and formation energies in both HSE06 and r²SCAN by 0.2, apart from two sites in Si₃N₄. Where we compared them, HSE06's gaps of such cells lay from about 1.5 eV under measured ones (SiO₂ and AlN) to about 1 over (Nb₂O₅), so whether a level near an edge is in a real film's gap isn't settled.", "check_against_measurements": "We found no measured level of an identified defect in an amorphous nitride. In HSE06, eleven vertical levels in amorphous oxides were 0.9 eV from measured absorption, photoemission and detrapping energies (root mean square), which misses our bar of 0.6, though an absorption also has the attraction that these leave out. The error in a change was 1.2 eV, against 2.1 for predicting none. HSE06's thermodynamic levels in two silicate glasses failed against redox potentials in melts: under 80% of pairs were in order, and changes were worse than predicting none. A melt compensates each charge and these cells don't, and the errors follow the defect's charge, by about 1 eV for each unit.", "definitions": "A level is the Fermi level at which two relaxed charges are equal in energy, whatever barrier lies between them. A vertical level keeps the atoms of its first charge, and has no attraction between electron and hole. Each method's edges are its own highest filled and lowest empty levels of the same cell with nothing added. They can be tail states, and they and the film's own traps can lie on the miscoordinated atoms that a fast quench leaves. U is the level at which a charge gains an electron less that at which it loses one. It is given only at sites where every carrier is on or beside the defect, so its mean needn't be the difference of the mean levels. A carrier counts as spread if under about half of it lies in a sphere of 15 atoms' volume. So small a cell can't hold a shallow, hydrogen-like state. A state with no unpaired electron is spin-restricted. Each method has its own state of each charge, which is the lowest that it found, except that one with a spread carrier has to be 0.7 eV lower to count, and one with a carrier trapped elsewhere 0.5 eV. Charges that weren't tried can be lower, as the film itself can trap further carriers. A bond is any contact within 0.45 Å of the covalent radii's sum that no third atom bridges at over 80°. Formation energies have the Fermi level at the method's own valence edge, and exchange atoms with graphite and N₂ molecules. They leave out what the glass itself gained, where undoing the defect shows a gain. An atom's spin or share is that in its Voronoi cell.", "charges_tried": ["+2", "+1", "0", "−1"], "site": "4 of 6", "place_angstrom": [6.93, 3.66, 1.12], "bonds_of_the_N_that_was_there_in_r2scan": "Al at 1.86, Al at 1.89, Al at 1.96, Al at 1.97 Å", "the_host_cells_atoms_by_number_of_bonds_in_r2scan": {"Al": {"3": 1, "4": 46, "5": 7}, "N": {"3": 2, "4": 48, "5": 4}}, "structure_before_relaxing_made_from_the_r2scan_host": {"lattice_angstrom": [[10.64, 0.032, 0.076], [0.032, 10.43, -0.013], [0.077, -0.012, 10.576]], "positions_angstrom": {"Al1": [0.08, 3.07, 1.51], "Al2": [3.07, 3.38, 2.06], "Al3": [7.61, 7.32, 9.14], "Al4": [1.9, 0.42, 2.37], "Al5": [6.91, 9.7, 7.5], "Al6": [1.07, 4.01, 9.24], "Al7": [3.05, 5.89, 10.3], "Al8": [10.5, 1.34, 9.67], "Al9": [6.31, 9.8, 10.33], "Al10": [8.02, 2.43, 0.24], "Al11": [1.27, 5.25, 1.97], "Al12": [1.9, 6.52, 4.48], "Al13": [4.07, 3.33, 9.37], "Al14": [9.0, 4.56, 8.73], "Al15": [5.57, 10.04, 2.49], "Al16": [0.2, 6.33, 6.88], "Al17": [3.34, 9.03, 0.44], "Al18": [6.84, 1.03, 5.59], "Al19": [6.19, 1.98, 8.67], "Al20": [9.83, 1.32, 5.18], "Al21": [0.32, 9.42, 4.92], "Al22": [7.14, 7.57, 1.67], "Al23": [8.48, 9.58, 3.5], "Al24": [8.55, 4.41, 5.58], "Al25": [6.03, 8.56, 4.52], "Al26": [3.07, 5.5, 7.19], "Al27": [9.64, 6.77, 3.81], "Al28": [3.93, 2.73, 6.53], "Al29": [3.9, 0.07, 8.43], "Al30": [5.58, 2.26, 0.91], "Al31": [10.1, 0.77, 2.19], "Al32": [7.27, 4.97, 2.44], "Al33": [9.98, 9.31, 7.76], "Al34": [0.58, 8.18, 1.86], "Al35": [7.62, 2.28, 3.06], "Al36": [5.61, 3.94, 4.78], "Al37": [4.65, 7.67, 8.6], "Al38": [6.13, 4.9, 7.8], "Al39": [1.31, 8.48, 9.44], "Al40": [6.55, 5.11, 10.47], "Al41": [1.56, 1.09, 7.09], "Al42": [4.76, 6.52, 5.56], "Al43": [9.36, 9.02, 0.22], "Al44": [3.12, 8.49, 3.56], "Al45": [0.72, 3.85, 6.39], "Al46": [4.42, 5.67, 2.53], "Al47": [8.21, 7.48, 5.93], "Al48": [4.45, 10.44, 5.56], "Al49": [2.36, 1.4, 10.29], "Al50": [4.65, 2.03, 3.53], "Al51": [9.65, 6.08, 0.57], "Al52": [1.67, 2.32, 4.13], "Al53": [2.36, 8.47, 6.65], "Al54": [8.63, 2.49, 7.47], "N55": [3.01, 5.25, 1.38], "N56": [9.71, 9.47, 2.03], "N57": [10.6, 0.18, 6.51], "N58": [4.95, 9.48, 0.95], "N59": [7.79, 4.22, 7.28], "N60": [4.72, 4.62, 6.38], "N61": [1.64, 5.47, 5.97], "N62": [10.68, 4.83, 8.02], "N63": [0.83, 1.36, 0.94], "N64": [3.75, 7.24, 6.98], "N65": [3.74, 6.7, 3.94], "N66": [1.8, 8.37, 4.89], "N67": [5.96, 6.11, 1.59], "N68": [8.29, 8.37, 7.62], "N69": [3.0, 1.65, 3.05], "N70": [4.53, 3.91, 3.27], "N71": [0.29, 4.58, 0.42], "N72": [9.78, 2.97, 5.95], "N73": [6.18, 9.81, 5.86], "N74": [5.14, 1.95, 5.31], "N75": [9.07, 2.22, 1.83], "N76": [2.22, 9.07, 2.0], "N77": [7.67, 8.48, 10.61], "N78": [9.43, 6.05, 5.59], "N79": [1.22, 3.64, 2.88], "N80": [6.49, 6.97, 5.33], "N81": [2.08, 2.57, 5.98], "N82": [2.85, 4.7, 8.9], "N83": [5.98, 6.44, 8.87], "N84": [4.34, 1.9, 8.16], "N85": [7.38, 3.95, 4.11], "N86": [0.79, 7.99, 7.64], "N87": [1.35, 2.11, 8.81], "N88": [9.18, 2.68, 9.31], "N89": [6.01, 1.41, 2.54], "N90": [8.37, 5.76, 9.91], "N91": [7.35, 1.2, 7.38], "N92": [10.2, 10.01, 9.45], "N93": [0.72, 6.65, 3.0], "N94": [8.64, 6.3, 2.25], "N95": [5.84, 3.79, 9.25], "N96": [2.64, 10.11, 9.72], "N97": [5.47, 9.42, 8.65], "N98": [0.48, 0.73, 3.77], "N99": [3.13, 7.59, 9.82], "N100": [10.71, 7.64, 0.24], "N101": [6.7, 1.21, 10.29], "N102": [3.04, 10.24, 6.79], "N103": [3.68, 2.52, 0.43], "N104": [9.35, 8.5, 4.69], "N105": [8.22, 0.94, 4.32], "N106": [6.93, 8.87, 2.96], "N107": [4.47, 9.58, 3.95], "C108": [6.93, 3.66, 1.12]}}, "gap_in_hse06_ev": 3.6, "gap_in_r2scan_ev": 2.86, "levels": [{"charges": "+2/+1", "above_valence_edge_in_hse06_ev": 1.55, "below_conduction_edge_in_hse06_ev": 2.06, "above_valence_edge_in_r2scan_ev": 1.0}, {"charges": "+1/0", "above_valence_edge_in_hse06_ev": 1.93, "below_conduction_edge_in_hse06_ev": 1.68, "above_valence_edge_in_r2scan_ev": 1.15}, {"charges": "0/−1", "above_valence_edge_in_hse06_ev": 1.94, "below_conduction_edge_in_hse06_ev": 1.66, "above_valence_edge_in_r2scan_ev": 1.42}], "vertical_levels": [{"from_charge": "+2", "to_charge": "+1", "above_valence_edge_in_hse06_ev": 2.47, "below_conduction_edge_in_hse06_ev": 1.14}, {"from_charge": "+1", "to_charge": "+2", "above_valence_edge_in_hse06_ev": 0.56, "below_conduction_edge_in_hse06_ev": 3.04}, {"from_charge": "0", "to_charge": "+1", "above_valence_edge_in_hse06_ev": 0.31, "below_conduction_edge_in_hse06_ev": 3.29}, {"from_charge": "0", "to_charge": "−1", "above_valence_edge_in_hse06_ev": 3.61, "below_conduction_edge_in_hse06_ev": -0.01, "notes_on_hse06": ["Here it lies within the conduction band."]}, {"from_charge": "−1", "to_charge": "0", "above_valence_edge_in_hse06_ev": 0.88, "below_conduction_edge_in_hse06_ev": 2.72}], "u_by_charge_in_hse06_ev": {"+1": 0.38, "0": 0.02}, "states_in_hse06": [{"charge": "+2", "unpaired_electrons": 1, "carriers": "on or beside the defect", "lowest_of_the_charges_tried_at_fermi_levels": "below 1.55 eV", "formation_energy_in_r2scan_ev": 2.13, "correction_included_in_hse06_ev": 0.65, "bonds_of_the_added_C": "N at 1.48, Al at 1.91, Al at 1.98, Al at 2.11 Å", "new_bonds_between_anions": ["N75–C108 at 1.48 Å"], "atoms_with_most_spin": [{"atom": "C108", "spin": 0.64}, {"atom": "N75", "spin": 0.11, "from_the_added_atom_angstrom": 1.5, "bonds": "C at 1.48, Al at 1.86, Al at 1.90, Al at 1.92 Å"}], "unpaired_electrons_tried_in_either_method": [1, 3], "starts": {"HSE06": 1, "r²SCAN": 16}, "largest_force_ev_per_angstrom": 0.047, "relaxed_positions_of_atoms_that_moved_over_0.15_angstrom": {"Al10": [7.51, 2.67, -0.22], "Al19": [6.11, 1.83, 8.54], "Al22": [7.28, 7.48, 1.71], "Al30": [5.1, 1.35, 0.84], "Al31": [9.98, 0.89, 2.2], "Al32": [7.51, 4.96, 2.56], "Al40": [6.55, 5.38, 10.38], "Al49": [2.21, 1.39, 10.25], "N58": [4.87, 9.88, 0.92], "N67": [6.13, 5.92, 1.6], "N75": [9.07, 2.5, 2.02], "N95": [6.04, 3.73, 9.45], "N101": [6.57, 1.14, 10.18], "N103": [3.58, 2.41, 0.42], "C108": [8.04, 3.4, 1.46]}}, {"charge": "+1", "unpaired_electrons": 0, "carriers": "on or beside the defect", "lowest_of_the_charges_tried_at_fermi_levels": "above 1.55 eV and below 1.93 eV", "formation_energy_in_r2scan_ev": 3.13, "correction_included_in_hse06_ev": 0.14, "bonds_of_the_added_C": "N at 1.59, Al at 1.85, Al at 1.90, Al at 1.96 Å", "new_bonds_between_anions": ["N75–C108 at 1.59 Å"], "other_minima": [{"uncorrected_energy_over_this_in_hse06_ev": 0.55, "unpaired_electrons": 2}], "unpaired_electrons_tried_in_either_method": [0, 2], "starts": {"HSE06": 2, "r²SCAN": 14}, "largest_force_ev_per_angstrom": 0.014, "relaxed_positions_of_atoms_that_moved_over_0.15_angstrom": {"Al10": [7.56, 2.63, -0.14], "Al19": [6.13, 1.87, 8.55], "Al22": [7.28, 7.49, 1.71], "Al30": [5.12, 1.34, 0.85], "Al31": [9.97, 0.9, 2.2], "Al32": [7.55, 4.96, 2.56], "Al40": [6.62, 5.32, 10.41], "N58": [4.87, 9.86, 0.9], "N67": [6.13, 5.93, 1.6], "N75": [9.11, 2.48, 1.9], "N94": [8.76, 6.42, 2.3], "N95": [6.04, 3.73, 9.43], "N101": [6.58, 1.13, 10.18], "C108": [7.93, 3.45, 1.48]}}, {"charge": "0", "unpaired_electrons": 1, "carriers": "on or beside the defect", "lowest_of_the_charges_tried_at_fermi_levels": "above 1.93 eV and below 1.94 eV", "formation_energy_in_r2scan_ev": 4.28, "bonds_of_the_added_C": "Al at 1.89, Al at 1.91, Al at 2.01, Al at 2.11 Å", "atoms_with_most_spin": [{"atom": "C108", "spin": 0.71}], "other_minima": [{"uncorrected_energy_over_this_in_hse06_ev": 0.11, "unpaired_electrons": 1}], "unpaired_electrons_tried_in_either_method": [1], "starts": {"HSE06": 2, "r²SCAN": 13}, "largest_force_ev_per_angstrom": 0.043, "relaxed_positions_of_atoms_that_moved_over_0.15_angstrom": {"Al30": [5.2, 1.44, 0.83], "Al32": [7.3, 5.09, 2.58], "Al35": [7.56, 2.42, 2.88], "N58": [4.88, 9.93, 0.89], "C108": [7.14, 3.72, 1.27]}}, {"charge": "−1", "unpaired_electrons": 0, "lowest_of_the_charges_tried_at_fermi_levels": "above 1.94 eV", "formation_energy_in_r2scan_ev": 5.7, "correction_included_in_hse06_ev": 0.19, "bonds_of_the_added_C": "Al at 1.91, Al at 1.92, Al at 1.97, Al at 1.97, Al at 2.17 Å", "unpaired_electrons_tried_in_either_method": [0], "starts": {"HSE06": 1, "r²SCAN": 8}, "largest_force_ev_per_angstrom": 0.047, "relaxed_positions_of_atoms_that_moved_over_0.15_angstrom": {"Al35": [7.58, 2.4, 2.9]}}]}